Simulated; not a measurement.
{"formula": "Y6C4Te", "space_group": "Cmcm", "property": "orbital make-up of the electronic states", "method": {"name": "r²SCAN, with Löwdin's projections of the states", "program": "our DFT code", "known_error": "In our tests on 61 crystals, our DFT code and VASP agreed within 0.05 eV on a centre and 1 point on a share nine times in ten, but another choice of orbitals often changes a share by 10 to 60% of itself, and typically moves a centre by 0.1 eV, or by 0.3 for an early metal's d and 0.7 for a metal's p."}, "notes": ["Our DFT code projects the states on free atoms' orbitals, made orthogonal by Löwdin's method, and our own script averages over energy, so counts and shares are approximate.", "A shell's centre is the mean energy of the middle 80% of its filled states, over all its element's atoms, and its marks are the means around their 10% and 90% points. Its count includes its share of the bonds, so a formally empty shell has one too.", "Energies are from the Fermi level, and states are counted down to −17 eV. A shell may have gaps between its marks, so its centre is a mean and needn't be a level. Weight in a distant band can pull a mark far out, and the centre too.", "Densities of states are of both spins, and are converged to about 5%, except beside narrow peaks and in dips. Those at the Fermi level are averaged over about 0.1 eV, so beside a steep edge they take in its tail.", "The rest of the states lies in shells that aren't named, such as most elements' outer s, or in no orbital, as between the atoms. Most metals' empty p shells aren't projected on, so their neighbours' counts and shares take in part of that weight.", "The d shell of Y is wide enough to take in part of the neighbours' states, so its weight in the filled states and at the Fermi level can be too high.", "These states are calculated without spin–orbit coupling, which would split Te 5p."], "structure": {"cell": {"a": 3.735, "b": 12.27, "c": 19.041}, "sites": [["Y", "4a", 0, 0, 0], ["Y", "4c", 0, 0.1488, 0.25], ["Y", "8f", 0, 0.2761, 0.576], ["Y", "8f", 0, 0.4657, 0.1452], ["C", "8f", 0, 0.0903, 0.1288], ["C", "8f", 0, 0.363, 0.042], ["Te", "4c", 0, 0.84, 0.25]], "relaxed_in": "r²SCAN", "starting_structure": "a calculated one from the Alexandria database"}, "values": {"filled_shells": {"Y 4d": {"electrons_per_atom": 1.9, "centre_eV": null, "lower_mark_eV": null, "upper_mark_eV": -0.5}, "C 2p": {"electrons_per_atom": 3.4, "centre_eV": -1.16, "lower_mark_eV": -2.3, "upper_mark_eV": -0.5}, "Te 5s": {"electrons_per_atom": 1.6, "centre_eV": -12.29, "lower_mark_eV": -12.6, "upper_mark_eV": -11.2}, "Te 5p": {"electrons_per_atom": 4.5, "centre_eV": -3.95, "lower_mark_eV": null, "upper_mark_eV": -2.0}}, "states_at_the_fermi_level_per_eV_per_atom": 0.22, "mean_states_per_eV_per_atom_in_ranges_from_the_fermi_level": {"−1.5 to 0 eV": 1.02, "−0.3 to 0 eV": 0.26, "0 to 0.3 eV": 0.21, "0 to 1.5 eV": 0.29}, "shares_at_the_fermi_level_percent": {"C 2p": 45, "Y 4d": 45, "Te 5p": 1, "the rest": 8}, "states_at_the_fermi_level_per_eV_per_atom_of_its_element": {"Y 4d": 0.18, "C 2p": 0.27, "Te 5s": 0.005, "Te 5p": 0.034}}, "ground_state": {"method": "r²SCAN", "program": "our DFT code", "energy_above_hull_meV_per_atom": 54, "magnetic_order": "none"}, "notes_on_the_results": {"notes": ["Part of Y 4d lies far down, among the s bands, which pull its lower mark down to −8.2 eV, and can pull its centre too, which comes out at −2.24 eV, so neither is given as a value.", "Part of Te 5p lies far down, among the s bands, which pull its lower mark down to −4.9 eV, so that isn't given as a value.", "Within 1.5 eV of the Fermi level the density of states, per eV and atom and averaged over about 0.1 eV, is highest (1.69) at −0.90 eV. It stays above half of that from −1.53 to −0.43 eV, which reaches beyond those 1.5 eV. Within 1.5 eV of the Fermi level it is lowest (0.19) at +0.70 eV."]}, "run_times": {"this_property": ["Our DFT code, r²SCAN single point with density of states (22 atoms, 300 k-points, 1,296-point k-mesh for the density of states): 2.5 min on 16 vCPUs (Intel Xeon)."]}}